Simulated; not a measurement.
{"formula": "Li7NbN4", "space_group": "P4_2/nmc", "property": "relaxed structure and formation energy", "method": {"name": "r²SCAN", "program": "dft", "known_error": "On compounds other than oxides and halides in our tests, it missed measured formation enthalpies by 0.06 eV per atom and volumes by 1.6% on average. Its competing phases and elements may have used any of our builds. Put on one zero, their energies agreed within 0.13 meV per atom in nine of ten, but about one magnetic run in fifty ended in another state."}, "notes": ["A learned potential took the relaxation's first steps, and DFT finished it. No distortion of lower symmetry was looked for, except any that an order of spins or orbitals brings, so the crystal may be unstable against one.", "The hull is built from a list of measured and predicted phases of these elements, in the same method. Most of those were relaxed by a learned potential and then loosely by DFT, which in a few left the potential's cell as it was.", "In our tests the cohesive energies of 22 transition metals missed by 0.4 eV per atom on average, and a compound carries its elements' errors in proportion.", "A label such as Li1 counts that element's sites, in the structure's order.", "The formation energy is relative to bcc Li, bcc Nb and N₂ molecules.", "The gap in r²SCAN is typically 20 to 30% too narrow, by our tests."], "values": {"formation_energy_eV_per_atom": -0.878, "energy_above_hull_meV_per_atom": 19, "cohesive_energy_eV_per_atom": 3.93, "band_gap_eV": 3.39, "gap_is_direct": false, "least_direct_gap_eV": 3.41, "density_g_per_cm3": 2.77, "volume_Å3_per_atom": 9.85, "magnetic_order": "none", "dimensions_of_bonding": 3, "is_polar": false, "nearest_neighbours_Å": {"Nb–N": 1.96, "Li–N": 2.1}, "neighbours": {"Li1": "4 N at 2.11 Å, 4 Li at 2.26 Å and 2 Nb at 2.48 Å [LiN₄ tetrahedron, angles 99 to 115°]", "Li2": "4 N (2 at 2.14 and 2 at 2.31 Å) [LiN₄ tetrahedron, angles 106 to 119°]", "Li3": "4 N (2 at 2.10 and 2 at 2.18 Å) [LiN₄ tetrahedron, angles 94 to 115°]", "Nb": "4 N at 1.96 Å and 2 Li at 2.48 Å [NbN₄ tetrahedron]", "N": "1 Nb at 1.96 Å and 7 Li at 2.10 to 2.31 Å [NNbLi₇ cube]"}, "lowest_mixture_of_other_formulas": [{"formula": "Li3N", "space_group": "P6/mmm", "share_of_atoms": 0.667, "formation_energy_eV_per_atom": -0.446, "structure_is_from": "the Materials Project"}, {"formula": "LiNbN2", "space_group": "Pnma", "share_of_atoms": 0.333, "formation_energy_eV_per_atom": -1.142, "structure_is_from": "the Materials Project"}], "energy_above_that_mixture_meV_per_atom": -200}, "measured": ["Measured on Li7NbN4 (Pa-3): volume 9.89 Å³/atom (diffraction)."], "structure": {"origin_choice": 2, "cell": {"a": 6.898, "c": 4.968}, "sites": [["Li", "2a", 0.75, 0.25, 0.75], ["Li", "4d", 0.25, 0.25, 0.1958], ["Li", "8f", 0.0185, 0.9815, 0.25], ["Nb", "2b", 0.75, 0.25, 0.25], ["N", "8g", 0.25, 0.5174, 0.9757]], "relaxed_in": "r²SCAN", "before_relaxation": {"source": "a guess, made by putting other elements into another crystal's structure, and relaxing or resizing it with learned potentials", "space_group": "P4_2/nmc", "origin_choice": 2, "cell": {"a": 6.906, "c": 4.972}, "sites": [["Li", "2a", 0.75, 0.25, 0.75], ["Li", "4d", 0.25, 0.25, 0.2017], ["Li", "8f", 0.0186, 0.9814, 0.25], ["Nb", "2b", 0.75, 0.25, 0.25], ["N", "8g", 0.25, 0.518, 0.9761]]}}, "notes_on_the_results": {"notes": ["Through its 4 N, Li1 shares edges with 4 Li and 2 Nb, and corners with 16 Li (Li–N–Li 109 to 177°). Through its 4 N, Li2 shares edges with 6 Li, and corners with 12 Li (Li–N–Li 99 to 177°) and 4 Nb. Through its 4 N, Li3 shares edges with 5 Li and 1 Nb, and corners with 14 Li (Li–N–Li 99 to 169°) and 2 Nb. Through its 4 N, Nb shares edges with 6 Li, and corners with 16 Li.", "The crystal lies 19 meV per atom above another structure of this formula, in space group Pa-3. That structure has a formation energy of −0.898 eV per atom and 9.7 Å³ per atom, and is listed with 96 atoms in its primitive cell. On its own mesh of k-points, that structure's gap is 3.9 eV in r²SCAN. The Materials Project or the COD lists a sample in that space group.", "The relaxed crystal is itself among the listed phases, one built by analogy with a form of Li₇VN₄.", "No moments survive from a start with parallel spins.", "The band gap is indirect, from Γ to a point near k = (0, 0, 0.12). At their nearest, the two edges' k-points lie 0.15 Å⁻¹ apart. The least direct gap lies at a point near k = (0, 0, 0.09). Here k is in the reciprocal axes of the conventional cell."]}, "run_times": {"relaxation_and_ground_state": ["The learned potential PET-MAD, first guess at the structure, which DFT may not use (24 atoms): 15 s on 4 vCPUs (Intel Xeon).", "r²SCAN single point, 2 runs (24 atoms): 7 s (160 k-points) and 9 s (48 k-points, spin-polarised) on 4 vCPUs (AMD EPYC).", "r²SCAN relaxation (24 atoms, 48 k-points, 5 steps): 9 s on 4 vCPUs (AMD EPYC).", "r²SCAN single point with band energies (24 atoms, 48 k-points, bands at 47 k-points): 9 s on 16 vCPUs (Intel Xeon).", "r²SCAN single point with band energies, 2 runs (24 atoms, 48 k-points): 4 s (bands at 6 k-points) and 9 s (bands at 10 k-points) on 4 vCPUs.", "Together these used 5.9 vCPU-minutes."]}}